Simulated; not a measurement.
{"series": "Permittivity and gap: a (111) superlattice of perovskite SrTiO₃ and SrHfO₃, stress-free", "what_changes": "the number of planes of each", "about": "These values are gathered from the members' own records, and the series may have further members that aren't given here. A pair of members is compared in the methods that have both. The methods disagree on it if two put it in opposite orders, each by more than any stated margin, and it's otherwise too close to tell if one is within that margin. Signs are counted likewise. A percentage is null where the mean size is within the margin. Agreement between methods doesn't show that they're right.", "quantities": [{"quantity": "1000 over the mean static permittivity", "methods_and_checks": [{"for": ["SrTiO₃ alone"], "about": "DFT in VASP at 0 K, in small ordered cells, from structures that the learned potential PET-MAD proposed. Each functional has its own relaxations. A ferroelectric cell's permittivity is that of one frozen domain. So a dopant or strain that makes it more polar can lower it here, and yet raise it at room temperature, by bringing the Curie point nearer. No such permittivity has a check against measurements. Of the checks against measurements that bear on such cells, r²SCAN+rVV10 passed 2 and missed 2, as the members' records say. Undoped SrTiO₃ is slightly ferroelectric here in r²SCAN+rVV10 and PBEsol, but not in the LDA, so a change that undoes this can raise its permittivity. The real crystal isn't polar even when cold, because of its ions' quantum motion, which is left out here."}, {"for": ["3 and 1", "1 and 1", "2 and 2"], "about": "DFT in VASP at 0 K, in small ordered cells, from structures that the learned potential PET-MAD proposed. Each functional has its own relaxations. A ferroelectric cell's permittivity is that of one frozen domain. So a dopant or strain that makes it more polar can lower it here, and yet raise it at room temperature, by bringing the Curie point nearer. No such permittivity has a check against measurements. Of the checks against measurements that bear on such cells, r²SCAN+rVV10 passed 2 and missed 2, as the members' records say. None was of a superlattice. Undoped SrTiO₃ is slightly ferroelectric here in r²SCAN+rVV10 and PBEsol, but not in the LDA, so a change that undoes this can raise its permittivity. The real crystal isn't polar even when cold, because of its ions' quantum motion, which is left out here."}, {"for": ["1 and 3"], "about": "DFT in VASP at 0 K, in small ordered cells, from structures that the learned potential PET-MAD proposed. Each functional has its own relaxations. A ferroelectric cell's permittivity is that of one frozen domain. So a dopant or strain that makes it more polar can lower it here, and yet raise it at room temperature, by bringing the Curie point nearer. No such permittivity has a check against measurements. Of the checks against measurements that bear on such cells, r²SCAN+rVV10 passed 2 and missed none, as the members' records say. None was of a superlattice. Undoped SrTiO₃ is slightly ferroelectric here in r²SCAN+rVV10 and PBEsol, but not in the LDA, so a change that undoes this can raise its permittivity. The real crystal isn't polar even when cold, because of its ions' quantum motion, which is left out here."}], "members": [{"member": "SrTiO₃ alone", "note": "By formal charges, its ions' shifts give a polarisation in µC/cm² of 8.6 in r²SCAN+rVV10, 13.5 in PBEsol and 0 in the LDA. Its own record lists a doubt.", "r²SCAN+rVV10": 1.5, "PBEsol": 3.1, "LDA": 1.5}, {"member": "3 and 1", "r²SCAN+rVV10": 5.4, "PBEsol": 3.0, "LDA": 7.4}, {"member": "1 and 1", "r²SCAN+rVV10": 19.0, "PBEsol": 16.4, "LDA": 19.2}, {"member": "2 and 2", "r²SCAN+rVV10": 11.0, "PBEsol": 8.6, "LDA": 12.6}, {"member": "1 and 3", "r²SCAN+rVV10": 25.0, "PBEsol": 22.2, "LDA": 25.1}], "agreement": {"margin": 0.4, "all methods": {"on_each_member's_sign": {"agree": 5, "disagree": 0}, "on_each_pair's_order": {"agree": 9, "disagree": 0, "too_close_to_tell": 1}}, "PBEsol against r²SCAN+rVV10": {"on_each_member's_sign": {"agree": 5, "disagree": 0}, "on_each_pair's_order": {"agree": 9, "disagree": 0, "too_close_to_tell": 1}, "mean_difference": -1.72, "mean_absolute_difference_as_percent_of_the_mean_size": 19.1, "mean_absolute_difference_in_changes_between_members_as_percent_of_their_mean_size": 14.9}, "LDA against r²SCAN+rVV10": {"on_each_member's_sign": {"agree": 5, "disagree": 0}, "on_each_pair's_order": {"agree": 10, "disagree": 0}, "mean_difference": 0.78, "mean_absolute_difference_as_percent_of_the_mean_size": 6.3, "mean_absolute_difference_in_changes_between_members_as_percent_of_their_mean_size": 9.1}}}, {"quantity": "the gap, in eV", "methods_and_checks": [{"for": ["SrTiO₃ alone"], "about": "DFT in VASP at 0 K, in small ordered cells, from structures that the learned potential PET-MAD proposed. Each functional has its own relaxations, but for the hybrids and any G₀W₀, which are on the r²SCAN+rVV10 structures. Of the checks against measurements that bear on such cells, HSE06 passed 1 and missed none, as the members' records say."}, {"for": ["3 and 1", "1 and 1", "2 and 2", "1 and 3"], "about": "DFT in VASP at 0 K, in small ordered cells, from structures that the learned potential PET-MAD proposed. Each functional has its own relaxations, but for the hybrids and any G₀W₀, which are on the r²SCAN+rVV10 structures. Of the checks against measurements that bear on such cells, HSE06 passed 1 and missed none, as the members' records say. None was of a superlattice."}], "members": [{"member": "SrTiO₃ alone", "note": "Its own record lists a doubt.", "r²SCAN+rVV10": 2.38, "PBEsol": 2.12, "LDA": 1.98, "HSE06": 3.49, "dielectric-dependent hybrid": 3.42}, {"member": "3 and 1", "r²SCAN+rVV10": 2.69, "PBEsol": 2.3, "LDA": 2.34, "HSE06": 3.82, "dielectric-dependent hybrid": 3.86}, {"member": "1 and 1", "r²SCAN+rVV10": 3.22, "PBEsol": 2.81, "LDA": 2.84, "HSE06": 4.39, "dielectric-dependent hybrid": 4.58}, {"member": "2 and 2", "r²SCAN+rVV10": 3.04, "PBEsol": 2.65, "LDA": 2.68, "HSE06": 4.19, "dielectric-dependent hybrid": 4.37}, {"member": "1 and 3", "r²SCAN+rVV10": 3.53, "PBEsol": 3.11, "LDA": 3.15, "HSE06": 4.73, "dielectric-dependent hybrid": 5.06}], "agreement": {"margin": 0.02, "all methods": {"on_each_member's_sign": {"agree": 5, "disagree": 0}, "on_each_pair's_order": {"agree": 10, "disagree": 0}}, "PBEsol against r²SCAN+rVV10": {"on_each_member's_sign": {"agree": 5, "disagree": 0}, "on_each_pair's_order": {"agree": 10, "disagree": 0}, "mean_difference": -0.374, "mean_absolute_difference_as_percent_of_the_mean_size": 12.6, "mean_absolute_difference_in_changes_between_members_as_percent_of_their_mean_size": 12.0}, "LDA against r²SCAN+rVV10": {"on_each_member's_sign": {"agree": 5, "disagree": 0}, "on_each_pair's_order": {"agree": 10, "disagree": 0}, "mean_difference": -0.374, "mean_absolute_difference_as_percent_of_the_mean_size": 12.6, "mean_absolute_difference_in_changes_between_members_as_percent_of_their_mean_size": 4.2}, "HSE06 against r²SCAN+rVV10": {"on_each_member's_sign": {"agree": 5, "disagree": 0}, "on_each_pair's_order": {"agree": 10, "disagree": 0}, "mean_difference": 1.15, "mean_absolute_difference_as_percent_of_the_mean_size": 38.8, "mean_absolute_difference_in_changes_between_members_as_percent_of_their_mean_size": 7.8}, "dielectric-dependent hybrid against r²SCAN+rVV10": {"on_each_member's_sign": {"agree": 5, "disagree": 0}, "on_each_pair's_order": {"agree": 10, "disagree": 0}, "mean_difference": 1.29, "mean_absolute_difference_as_percent_of_the_mean_size": 43.3, "mean_absolute_difference_in_changes_between_members_as_percent_of_their_mean_size": 41.3}}}, {"quantity": "1000 over the static permittivity normal to the layers", "methods_and_checks": [{"for": ["3 and 1", "1 and 1", "2 and 2"], "about": "DFT in VASP at 0 K, in small ordered cells, from structures that the learned potential PET-MAD proposed. Each functional has its own relaxations. A ferroelectric cell's permittivity is that of one frozen domain. So a dopant or strain that makes it more polar can lower it here, and yet raise it at room temperature, by bringing the Curie point nearer. No such permittivity has a check against measurements. Of the checks against measurements that bear on such cells, r²SCAN+rVV10 passed 2 and missed 2, as the members' records say. None was of a superlattice. Undoped SrTiO₃ is slightly ferroelectric here in r²SCAN+rVV10 and PBEsol, but not in the LDA, so a change that undoes this can raise its permittivity. The real crystal isn't polar even when cold, because of its ions' quantum motion, which is left out here."}, {"for": ["1 and 3"], "about": "DFT in VASP at 0 K, in small ordered cells, from structures that the learned potential PET-MAD proposed. Each functional has its own relaxations. A ferroelectric cell's permittivity is that of one frozen domain. So a dopant or strain that makes it more polar can lower it here, and yet raise it at room temperature, by bringing the Curie point nearer. No such permittivity has a check against measurements. Of the checks against measurements that bear on such cells, r²SCAN+rVV10 passed 2 and missed none, as the members' records say. None was of a superlattice. Undoped SrTiO₃ is slightly ferroelectric here in r²SCAN+rVV10 and PBEsol, but not in the LDA, so a change that undoes this can raise its permittivity. The real crystal isn't polar even when cold, because of its ions' quantum motion, which is left out here."}], "members": [{"member": "3 and 1", "r²SCAN+rVV10": 8.8, "PBEsol": 7.2, "LDA": 10.1}, {"member": "1 and 1", "r²SCAN+rVV10": 20.8, "PBEsol": 18.2, "LDA": 20.9}, {"member": "2 and 2", "r²SCAN+rVV10": 16.9, "PBEsol": 14.2, "LDA": 17.0}, {"member": "1 and 3", "r²SCAN+rVV10": 27.8, "PBEsol": 24.8, "LDA": 27.2}], "agreement": {"margin": 0.4, "all methods": {"on_each_member's_sign": {"agree": 4, "disagree": 0}, "on_each_pair's_order": {"agree": 6, "disagree": 0}}, "PBEsol against r²SCAN+rVV10": {"on_each_member's_sign": {"agree": 4, "disagree": 0}, "on_each_pair's_order": {"agree": 6, "disagree": 0}, "mean_difference": -2.48, "mean_absolute_difference_as_percent_of_the_mean_size": 13.3, "mean_absolute_difference_in_changes_between_members_as_percent_of_their_mean_size": 7.1}, "LDA against r²SCAN+rVV10": {"on_each_member's_sign": {"agree": 4, "disagree": 0}, "on_each_pair's_order": {"agree": 6, "disagree": 0}, "mean_difference": 0.225, "mean_absolute_difference_as_percent_of_the_mean_size": 2.8, "mean_absolute_difference_in_changes_between_members_as_percent_of_their_mean_size": 9.4}}}, {"quantity": "the permittivity between fields of ±1 MV/cm normal to the layers", "methods_and_checks": [{"for": ["3 and 1", "1 and 1", "2 and 2"], "about": "DFT in VASP at 0 K, in small ordered cells, from structures that the learned potential PET-MAD proposed. Each functional has its own relaxations. Of the checks against measurements that bear on such cells, r²SCAN+rVV10 passed none and missed 1, as the members' records say. None was of a superlattice."}, {"for": ["1 and 3"], "about": "DFT in VASP at 0 K, in small ordered cells, from structures that the learned potential PET-MAD proposed. Each functional has its own relaxations. For such cells it has no check against measurements."}], "members": [{"member": "3 and 1", "r²SCAN+rVV10": 110.0, "PBEsol": 129.0, "LDA": 96.1}, {"member": "1 and 1", "r²SCAN+rVV10": 47.8, "PBEsol": 54.8, "LDA": 47.6}, {"member": "2 and 2", "r²SCAN+rVV10": 59.2, "PBEsol": 69.5, "LDA": 58.2}, {"member": "1 and 3", "r²SCAN+rVV10": 35.8, "PBEsol": 40.3, "LDA": 36.6}], "agreement": {"margin": 2.9, "all methods": {"on_each_member's_sign": {"agree": 4, "disagree": 0}, "on_each_pair's_order": {"agree": 6, "disagree": 0}}, "PBEsol against r²SCAN+rVV10": {"on_each_member's_sign": {"agree": 4, "disagree": 0}, "on_each_pair's_order": {"agree": 6, "disagree": 0}, "mean_difference": 10.2, "mean_absolute_difference_as_percent_of_the_mean_size": 16.1, "mean_absolute_difference_in_changes_between_members_as_percent_of_their_mean_size": 20.0}, "LDA against r²SCAN+rVV10": {"on_each_member's_sign": {"agree": 4, "disagree": 0}, "on_each_pair's_order": {"agree": 6, "disagree": 0}, "mean_difference": -3.57, "mean_absolute_difference_as_percent_of_the_mean_size": 6.3, "mean_absolute_difference_in_changes_between_members_as_percent_of_their_mean_size": 19.2}}}]}